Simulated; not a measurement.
{"formula": "C10H8Cl2Fe", "space_group": "C2/c", "property": "relaxed structure and formation energy", "method": {"name": "r²SCAN+rVV10", "program": "dft", "known_error": "On molecular and organic crystals with hydrogen in our tests, none with a Hubbard U, it put 14 formation energies 0.1 eV per atom below their measured enthalpies, and made volumes 5% too small, on average. Its competing phases and elements may have used any of our builds. Put on one zero, their energies agreed within 0.13 meV per atom in nine of ten, but about one magnetic run in fifty ended in another state."}, "notes": ["The hull is built from a list of measured and predicted phases of these elements, in the same method. Most of those were relaxed by a learned potential and then loosely by DFT, which in a few left the potential's cell as it was.", "In our tests the cohesive energies of 22 transition metals missed by 0.4 eV per atom on average, and a compound carries its elements' errors in proportion.", "The formation energy leaves out zero-point energy, which matters with so much hydrogen.", "The cohesive energy is relative to free atoms, and not to free molecules.", "An organic compound can lie far above the hull and still keep, since its bonds change only over high barriers.", "The groups are judged by their atoms' distances, and leave out bonds to metals.", "A label such as C1 counts that element's sites, in the structure's order.", "Our list of phases has no other structure of this formula, so none was compared.", "In a crystal of molecules, the gap in r²SCAN+rVV10 was typically 35 to 45% narrower than by G₀W₀ in our tests."], "structure": {"cell": {"a": 13.301, "b": 7.305, "c": 9.571, "beta": 110.13}, "sites": [["Fe", "4e", 0, 0.2061, 0.25], ["C", "8f", 0.0926, 0.2542, 0.4652], ["C", "8f", 0.1033, 0.0688, 0.4254], ["C", "8f", 0.1243, 0.3665, 0.3658], ["C", "8f", 0.1409, 0.0688, 0.3024], ["C", "8f", 0.1536, 0.254, 0.2644], ["H", "8f", 0.0654, 0.3029, 0.5527], ["H", "8f", 0.0838, 0.0506, 0.9775], ["H", "8f", 0.1544, 0.0504, 0.7445], ["H", "8f", 0.1788, 0.3018, 0.175], ["Cl", "8f", 0.1329, 0.3979, 0.8734]], "relaxed_in": "r²SCAN+rVV10", "before_relaxation": {"source": "a measured one from the Crystallography Open Database", "space_group": "C2/c", "cell": {"a": 13.515, "b": 7.376, "c": 9.738, "beta": 110.15}, "sites": [["Fe", "4e", 0, 0.2117, 0.25], ["C", "8f", 0.0935, 0.2598, 0.4624], ["C", "8f", 0.1039, 0.0767, 0.424], ["C", "8f", 0.1239, 0.3703, 0.3648], ["C", "8f", 0.1402, 0.0764, 0.3028], ["C", "8f", 0.1526, 0.2591, 0.2655], ["H", "8f", 0.0695, 0.3024, 0.5432], ["H", "8f", 0.0877, 0.0329, 0.9728], ["H", "8f", 0.1538, 0.0337, 0.7521], ["H", "8f", 0.1774, 0.3013, 0.1852], ["Cl", "8f", 0.1321, 0.3965, 0.8718]]}}, "values": {"formation_energy_eV_per_atom": -0.003, "energy_above_hull_meV_per_atom": 284, "cohesive_energy_eV_per_atom": 4.92, "band_gap_eV": 3.04, "gap_is_direct": false, "least_direct_gap_eV": 3.06, "density_g_per_cm3": 1.94, "volume_Å3_per_atom": 10.4, "magnetic_order": "none", "covalent_groups_of_non_metals_per_formula_unit": {"C5H4Cl": 2}, "dimensions_of_bonding": 0, "is_polar": false, "nearest_neighbours_Å": {"C–H": 1.08, "C–C": 1.42, "C–Cl": 1.73, "Fe–C": 2.02}, "neighbours": {"Fe": "10 C (2 at 2.02 and 8 at 2.03 Å)", "C1, C2, C4 and C5": "1 H at 1.08 Å, 2 C at 1.42 to 1.43 Å (C–C–C 107 to 108°) and 1 Fe at 2.03 Å", "C3": "2 C at 1.42 and 1.43 Å (110° apart), 1 Cl at 1.73 Å and 1 Fe at 2.02 Å", "H1, H2, H3 and H4": "1 C at 1.08 Å", "Cl": "1 C at 1.73 Å"}, "lowest_mixture_of_other_formulas": [{"formula": "CH4", "space_group": "I-43m", "share_of_atoms": 0.476, "formation_energy_eV_per_atom": -0.258, "structure_is_from": "the Materials Project"}, {"formula": "C", "share_of_atoms": 0.381}, {"formula": "FeCl2", "space_group": "R-3m", "share_of_atoms": 0.143, "formation_energy_eV_per_atom": -1.148, "structure_is_from": "the Materials Project"}], "energy_above_that_mixture_meV_per_atom": 284}, "measured": ["Measured at 173 K: a = 13.515 Å, b = 7.376 Å, c = 9.738 Å and β = 110.15° (Inkpen et al., Organometallics, 2015; COD 4088029). The relaxed volume is 4.2% smaller. In the measured cell, the relaxed fractional coordinates put every atom but H within 0.07 Å of its measured place, and every H within 0.16 Å. A measured place of H is often rough, above all where it was found with X-rays, which hardly see H and put it too near the atom that it is bonded to.", "Measured: volume 10.85 Å³/atom (173 K, diffraction)."], "notes_on_the_results": {"notes": ["DFT reaches this structure both by itself and after a learned potential has taken the relaxation's first steps. No distortion of lower symmetry was looked for, except any that an order of spins or orbitals brings, so the crystal may be unstable against one.", "The strongest bonds, judged by their lengths, form separate FeC₁₀H₈Cl₂ groups, and the shortest contact between those is H–H at 2.35 Å. Between atoms other than H it is C–C at 3.48 Å.", "The formation energy is relative to ferromagnetic bcc Fe, graphite, H₂ molecules and Cl₂ molecules.", "No moments survive from a start with parallel spins.", "The band gap is indirect, from the zone-boundary point k = (1, 0, 0) to Γ. The least direct gap lies at Γ. Here k is in the reciprocal axes of the conventional cell."]}, "run_times": {"relaxation_and_ground_state": ["The learned potential PET-OMat, first guess at the structure, which DFT may not use (42 atoms): 15 s on 4 vCPUs (AMD EPYC).", "r²SCAN+rVV10 single point, 2 runs (42 atoms, spin-polarised): 9 s (18 k-points) and 9 s (3×3×3 k-mesh) on 16 vCPUs (AMD EPYC).", "r²SCAN+rVV10 relaxation, 4 runs (42 atoms): from 10 s (30 k-points, 2 steps) to 19 s (18 k-points, 11 steps) on 16 vCPUs (AMD EPYC), summing to 59 s.", "r²SCAN+rVV10 single point with band energies, 2 runs (42 atoms, 30 k-points): 9 s (bands at 14 k-points) and 16 s (bands at 75 k-points) on 16 vCPUs (AMD EPYC).", "Together these used 28 vCPU-minutes."]}}